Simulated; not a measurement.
{"formula": "FeSb2Se4", "space_group": "C2/m", "property": "Bader charges", "method": {"name": "r²SCAN+rVV10, with Bader's analysis of the density", "program": "our DFT code", "known_error": "In our tests on over 100 crystals, our DFT code's and VASP's mean charges of an element differed by 0.01 e in the median, and by about 0.3 e at most, in perchlorates, where our DFT code's match a calculation with all the electrons."}, "notes": ["Sites are numbered by element in the order of the structure's list, and are given only where an element's atoms differ by 0.05 e or more.", "A Bader charge is not an oxidation state: in a salt it's usually smaller, and in an alloy it also counts how the atoms share the space.", "Our own script averages the atoms' charges, and gives any maximum of the density on a bond between two like atoms of a non-metal or metalloid to those atoms.", "The values leave out spin–orbit coupling.", "The remaining notes are on the crystal's structure and ground state.", "Without a U, the gap in r²SCAN+rVV10 of a compound with moments on an open d shell can be several times too narrow.", "r²SCAN+rVV10 can choose the wrong magnetic order, or give one to a crystal that really has none."], "values": {"mean_charges_e": {"Fe": 0.99, "Sb": 1.02, "Se": -0.76}, "charges_of_unlike_sites_e": {"Se1": -0.79, "Se2": -0.74, "Se3": -0.76, "Se4": -0.75}, "mean_basin_volumes_Å3": {"Fe": 12.3, "Sb": 23.7, "Se": 29.4}}, "structure": {"cell": {"a": 12.862, "b": 3.981, "c": 15.284, "beta": 115.06}, "sites": [["Fe", "2a", 0, 0, 0], ["Fe", "2d", 0, 0.5, 0.5], ["Sb", "4i", 0.1472, 0, 0.3767], ["Sb", "4i", 0.2225, 0, 0.8689], ["Se", "4i", 0.153, 0, 0.5512], ["Se", "4i", 0.1551, 0, 0.1693], ["Se", "4i", 0.3877, 0, 0.0438], ["Se", "4i", 0.4861, 0, 0.3264]], "relaxed_in": "r²SCAN+rVV10", "starting_structure": "a calculated one from the Open Quantum Materials Database"}, "ground_state": {"method": "r²SCAN+rVV10", "program": "our DFT code", "energy_above_hull_meV_per_atom": 39, "magnetic_order": "antiferromagnetic"}, "run_times": {"this_property": ["Our DFT code, r²SCAN+rVV10 single point with Bader charges (28 atoms, 60 k-points, spin-polarised): 2.6 min on 16 vCPUs (AMD EPYC)."]}}